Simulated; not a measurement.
{"formula": "TaRh3Ga2", "space_group": "P4/mmm", "property": "orbital make-up of the electronic states", "method": {"name": "r²SCAN, with Löwdin's projections of the states", "program": "our DFT code", "known_error": "In our tests on 61 crystals, our DFT code and VASP agreed within 0.05 eV on a centre and 1 point on a share nine times in ten, but another choice of orbitals often changes a share by 10 to 60% of itself, and typically moves a centre by 0.1 eV, or by 0.3 for an early metal's d and 0.7 for a metal's p."}, "notes": ["Our DFT code projects the states on free atoms' orbitals, made orthogonal by Löwdin's method, and our own script averages over energy, so counts and shares are approximate.", "A shell's centre is the mean energy of the middle 80% of its filled states, over all its element's atoms, and its marks are the means around their 10% and 90% points. Its count includes its share of the bonds, so a formally empty shell has one too.", "Energies are from the Fermi level, and states are counted down to −12 eV, or −17 for Ta 5d, Ga 4s and Ga 4p. A shell may have gaps between its marks, so its centre is a mean and needn't be a level. Weight in a distant band can pull a mark far out, and the centre too.", "Densities of states are of both spins, and are converged to about 5%, except beside narrow peaks and in dips. Those at the Fermi level are averaged over about 0.1 eV, so beside a steep edge they take in its tail.", "The rest of the states lies in shells that aren't named, such as most elements' outer s, or in no orbital, as between the atoms. Most metals' empty p shells aren't projected on, so their neighbours' counts and shares take in part of that weight.", "These states are calculated without spin–orbit coupling, which would split Ta 5d."], "values": {"filled_shells": {"Ta 5d": {"electrons_per_atom": 3.8, "centre_eV": -2.63, "lower_mark_eV": -5.1, "upper_mark_eV": -0.4}, "Rh 4d": {"electrons_per_atom": 8.3, "centre_eV": -3.07, "lower_mark_eV": -5.3, "upper_mark_eV": -1.3}, "Ga 4s": {"electrons_per_atom": 1.0, "centre_eV": -8.01, "lower_mark_eV": -10.2, "upper_mark_eV": -3.9}, "Ga 4p": {"electrons_per_atom": 2.1, "centre_eV": -4.58, "lower_mark_eV": -8.5, "upper_mark_eV": -1.4}}, "states_at_the_fermi_level_per_eV_per_atom": 0.31, "mean_states_per_eV_per_atom_in_ranges_from_the_fermi_level": {"−1.5 to 0 eV": 0.56, "−0.3 to 0 eV": 0.36, "0 to 0.3 eV": 0.3, "0 to 1.5 eV": 0.48}, "shares_at_the_fermi_level_percent": {"Rh 4d": 44, "Ta 5d": 41, "Ga 4p": 8, "Ga 4s": 1, "the rest": 6}, "states_at_the_fermi_level_per_eV_per_atom_of_its_element": {"Ta 5d": 0.75, "Rh 4d": 0.27, "Ga 4s": 0.01, "Ga 4p": 0.078}}, "structure": {"cell": {"a": 2.907, "c": 10.064}, "sites": [["Ta", "1a", 0, 0, 0], ["Rh", "1d", 0.5, 0.5, 0.5], ["Rh", "2h", 0.5, 0.5, 0.189], ["Ga", "2g", 0, 0, 0.3424]], "relaxed_in": "r²SCAN", "starting_structure": "a calculated one from the Alexandria database"}, "ground_state": {"method": "r²SCAN", "program": "our DFT code", "energy_above_hull_meV_per_atom": 20, "magnetic_order": "none"}, "notes_on_the_results": {"notes": ["Within 1.5 eV of the Fermi level the density of states, per eV and atom and averaged over about 0.1 eV, is highest (1.06) at the lower end of that range. Within 1.5 eV of the Fermi level it is lowest (0.28) at +0.35 eV."]}, "run_times": {"this_property": ["Our DFT code, r²SCAN single point with density of states (6 atoms, 576 k-points, 3,703-point k-mesh for the density of states): 27 s on 4 vCPUs (AMD EPYC)."]}}